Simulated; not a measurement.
{"material": "P4/mmm MnPt(110) on Pm-3m MgAu(110)", "family": "joints between two conductors", "design": {"substrate": "MgAu", "film": "MnPt", "fit": 1}, "method": "One abrupt interface between two stoichiometric slabs in vacuum, at 0 K, with the film strained to the substrate. Indices are on the axes of each space group's standard setting. Each crystal was relaxed beforehand in r²SCAN+rVV10 in VASP. The learned potential PET-MAD ranked its faces and endings, and with D3 chose the arrangement, and but for magnetic metals and some other magnets set the film's thinning and inner displacements and each slab's far face, which DFT holds as they are. r²SCAN+rVV10 in our DFT code (PAW, 480 eV, dipole correction) relaxed up to 6 Å on each side of the interface, and the same atoms of each slab alone, for up to three pairs of endings. The values are those of the pair with the highest work of separation less the cost of its two cuts, which is the potential's less what the bare slabs gain in DFT.", "check_against_measurements": {"summary": "The works were compared with published values for 30 pairs. The 6 pairs of solid elements, whose values rest on estimated surface energies, were 0.27 J/m² off (root mean square), but the 24 of a metal on a carbide, nitride or boride, mostly measured as liquid drops and then raised by 28% (the median by which the solid metals' calculated surface energies exceed their liquids' measured surface tensions), were 1.3 J/m² too high on average, and their differences hardly beat predicting none (1.15 against 1.26 J/m²). The work functions of 41 faces, nearly all of elements, were 0.31 eV off, and 0.11 eV too low on average. Works between other compounds, and the distance, are unchecked. About a fifth of the library was added after this comparison: most of its magnets, ordered alloys and semimetals, every crystal of over 24 atoms, and those with Pr, Nd or a noble gas.", "properties": {"work of separation": {"bar": "missed, with an error in a change of 1.18 J/m², against a bar of 0.45 and 1.44 for predicting no change", "least_change_taken_as_resolved": "1.45 J/m²"}, "contact potential": {"bar": "missed, with an error in a change of 0.41 eV, against a bar of 0.30 and 0.82 for predicting no change", "least_change_taken_as_resolved": "0.45 eV"}}}, "warnings": ["r²SCAN often makes a magnetic metal's moments too large, as it may MnPt's.", "Nothing tests how far the two crystals would react in time, or whether this interface could be grown. Other faces, endings or oxygen contents can give very different values."], "substrate": {"formula": "MgAu", "space_group": "Pm-3m", "lattice_lengths_A": [3.253, 3.253, 3.253], "face": "(110)", "cells_in_the_ending": 1, "outer_planes_before_relaxing": "MgAu, MgAu at 2.3 Å", "on_the_relaxed_bare_face": "each element's outermost atom lies at a depth of 0.0 Å for Mg and 0.2 Å for Au", "bare_work_function_eV": 4.14}, "film": {"formula": "MnPt", "space_group": "P4/mmm", "lattice_lengths_A": [2.826, 2.826, 3.649], "face": "(110)", "cells_in_the_ending": 1, "outer_planes_before_relaxing": "MnPt, MnPt at 2.0 Å", "on_the_relaxed_bare_face": "each element's outermost atom lies at a depth of 0.0 Å for Mn and 0.2 Å for Pt", "note": "The lattice lengths are the unstrained crystal's, and the bare levels the strained film's.", "bare_work_function_eV": 4.54}, "fit": "6 cells of MnPt(110) on 6 of MgAu(110), with [1-10] along [1-12], in 89.8 Å² and 132 atoms; the film is strained by +2.9% and −0.3% in the plane and −1.5% along its normal", "values": {"work_of_separation_J_per_m2": 2.62, "shortest_distance_across_A": 2.57, "contact_potential_eV": 0.41}, "standard_errors": {}, "definitions": {"work_of_separation_J_per_m2": "The energy to part the interface into two relaxed slabs, with the film still strained.", "shortest_distance_across_A": "The shortest distance between an atom of the substrate and one of the film.", "contact_potential_eV": "The film's work function less the substrate's, on the bare faces that join."}, "search": ["the learned potential PET-MAD, with D3's dispersion, relaxed 32 placings, and has a work of separation of 3.19 J/m² for this one", "MgAu ends, before relaxing and in one cell of its face, in MgAu, MgAu at 2.3 Å", "MnPt ends, before relaxing and in one cell of its face, in MnPt, MnPt at 2.0 Å", "MnPt's (110) is (100) on the fcc-like axes that are often used for it", "the potential has no spin, and was given V in place of Mn", "in the search, magnetic MnPt kept its bulk's structure throughout"], "other_endings": [], "bonding": "shortest distance across 2.57 Å (Pt–Mg, the film's atom first); contacts within 1.17 times their covalent radii and 0.7 Å of both atoms' shortest: Pt–Mg 8.9 per nm² at 2.57–2.95 Å, Mn–Au 6.7 per nm² at 2.62–2.91 Å, Mn–Mg 11.1 per nm² at 2.70–3.23 Å, Pt–Au 7.8 per nm² at 2.72–3.07 Å", "magnetism": ["bulk MnPt is antiferromagnetic, with 4.0 µB on Mn, which came lowest from 6 collinear starts in VASP's r²SCAN before it was relaxed, by 72 meV for each magnetic atom; longer and non-collinear orders weren't tried, and the real crystal's may differ", "in our DFT code's spheres, which differ from VASP's, its magnetic atoms nearest the interface have 4.0 to 4.2 µB on Mn, against 4.3 µB on Mn at the bare face; inside the slab they have 4.0 µB on Mn", "MnPt's cells are counted as magnetic ones, and its slab's moments needn't cancel", "with spins started as in the bulk, the joined cell has 0.0 µB, and its parts 0.0"], "moments_of_the_structures_atoms_bohr_magnetons": [0.0, 0.0, 0.0, -0.0, -0.0, 0.0, -0.0, 0.0, -0.02, 0.03, 0.0, -0.0, 0.0, -0.0, 0.0, -0.0, -0.0, 0.0, -0.02, 0.01, 0.0, 0.0, -0.0, -0.0, -0.0, 0.0, 0.0, -0.0, -0.02, 0.02, -0.0, 0.0, 0.0, -0.0, -0.0, 0.0, 0.0, 0.0, 0.01, 0.02, 0.0, -0.0, -0.0, 0.0, -0.0, -0.0, 0.0, -0.0, -0.01, 0.01, -0.0, 0.0, 0.0, 0.0, 0.0, 0.0, -0.01, 0.0, -0.02, 0.01, -0.02, -4.25, 4.06, -0.02, 0.01, -4.03, 4.04, -0.01, 0.02, -3.96, 4.13, 0.05, -0.02, -4.25, 4.06, -0.02, 0.01, -4.03, 4.02, -0.01, 0.05, -3.99, 4.03, 0.06, -0.02, -4.25, 4.06, -0.02, 0.01, -4.03, 4.03, -0.01, 0.03, -3.97, 4.22, 0.06, -0.02, -4.25, 4.06, -0.02, 0.01, -4.03, 4.03, -0.01, 0.05, -3.98, 4.09, 0.06, -0.02, -4.25, 4.06, -0.02, 0.01, -4.04, 4.04, -0.01, 0.04, -3.97, 4.12, 0.07, -0.02, -4.25, 4.06, -0.02, 0.01, -4.03, 4.02, -0.01, 0.03, -3.97, 4.02, 0.07], "structure": {"cell_A": [[6.507, 4.601, 0.0], [-6.507, 9.202, 0.0], [0.0, 0.0, 34.56]], "symbols": "Mg Au Mg Au Mg Au Mg Au Mg Au Mg Au Mg Au Mg Au Mg Au Mg Au Mg Au Mg Au Mg Au Mg Au Mg Au Mg Au Mg Au Mg Au Mg Au Mg Au Mg Au Mg Au Mg Au Mg Au Mg Au Mg Au Mg Au Mg Au Mg Au Mg Au Pt Mn Mn Pt Pt Mn Mn Pt Pt Mn Mn Pt Pt Mn Mn Pt Pt Mn Mn Pt Pt Mn Mn Pt Pt Mn Mn Pt Pt Mn Mn Pt Pt Mn Mn Pt Pt Mn Mn Pt Pt Mn Mn Pt Pt Mn Mn Pt Pt Mn Mn Pt Pt Mn Mn Pt Pt Mn Mn Pt Pt Mn Mn Pt Pt Mn Mn Pt Pt Mn Mn Pt", "substrate_atoms": 60, "positions_from_the_learned_potential_A": [[3.25, 9.2, 6.56], [-1.63, 6.9, 6.73], [-3.26, 6.9, 8.92], [-1.63, 4.6, 8.92], [-3.25, 4.6, 11.21], [-1.63, 6.9, 11.21], [-3.25, 6.91, 13.6], [-1.71, 4.6, 13.48], [3.01, 9.13, 15.73], [-1.64, 6.54, 15.91], [-3.25, 9.2, 6.56], [-1.63, 11.5, 6.73], [3.25, 2.3, 8.92], [-1.63, 9.2, 8.92], [-3.25, 9.2, 11.21], [-1.63, 11.5, 11.21], [-3.24, 11.49, 13.56], [-1.67, 9.25, 13.54], [-3.3, 9.19, 15.91], [-1.52, 11.69, 15.78], [6.51, 4.6, 6.56], [1.63, 2.3, 6.73], [-0.0, 2.3, 8.92], [-4.88, 9.2, 8.92], [0.0, 0.0, 11.21], [1.63, 2.3, 11.21], [0.03, 2.3, 13.51], [-4.87, 9.16, 13.56], [0.19, 0.24, 15.96], [1.73, 2.58, 15.84], [-0.0, 4.6, 6.56], [1.63, 6.9, 6.73], [-0.0, 6.9, 8.92], [1.62, 4.6, 8.92], [-0.0, 4.6, 11.21], [1.63, 6.9, 11.21], [-0.04, 6.9, 13.5], [1.77, 4.59, 13.44], [0.1, 4.61, 15.46], [1.68, 6.79, 15.77], [-0.0, 9.2, 6.56], [1.63, 11.5, 6.73], [-0.0, 11.5, 8.92], [1.62, 9.2, 8.92], [-0.0, 9.2, 11.21], [-4.88, 6.9, 11.21], [-0.01, 11.5, 13.5], [1.51, 9.22, 13.5], [-0.3, 8.97, 15.92], [1.45, 11.3, 15.78], [3.25, 4.6, 6.56], [4.88, 6.9, 6.73], [3.25, 6.9, 8.92], [4.88, 4.6, 8.92], [3.25, 4.6, 11.21], [-1.63, 2.3, 11.21], [3.26, 6.91, 13.49], [5.0, 4.58, 13.53], [3.48, 4.76, 15.78], [-1.69, 2.57, 15.77], [4.23, 5.34, 28.0], [0.43, 0.35, 28.0], [5.31, 3.8, 26.03], [-0.65, 1.89, 26.03], [4.23, 5.34, 24.06], [0.43, 0.35, 24.06], [5.31, 3.8, 22.09], [-0.65, 1.89, 22.09], [4.23, 5.34, 20.12], [0.43, 0.35, 20.12], [5.31, 3.8, 18.15], [-0.65, 1.89, 18.15], [0.98, 3.04, 28.0], [3.69, 2.65, 28.0], [2.06, 1.5, 26.03], [2.6, 4.19, 26.03], [0.98, 3.04, 24.06], [3.69, 2.65, 24.06], [2.06, 1.5, 22.09], [2.6, 4.19, 22.09], [0.98, 3.04, 20.12], [3.69, 2.65, 20.12], [2.06, 1.5, 18.15], [2.6, 4.19, 18.15], [2.06, 8.4, 28.0], [-1.73, 3.42, 28.0], [3.15, 6.87, 26.03], [-2.82, 4.95, 26.03], [2.06, 8.4, 24.06], [-1.73, 3.42, 24.06], [3.15, 6.87, 22.09], [-2.82, 4.95, 22.09], [2.06, 8.4, 20.12], [-1.73, 3.42, 20.12], [3.15, 6.87, 18.15], [-2.82, 4.95, 18.15], [-1.19, 6.1, 28.0], [1.52, 5.72, 28.0], [-0.11, 4.57, 26.03], [0.43, 7.25, 26.03], [-1.19, 6.1, 24.06], [1.52, 5.72, 24.06], [-0.11, 4.57, 22.09], [0.43, 7.25, 22.09], [-1.19, 6.1, 20.12], [1.52, 5.72, 20.12], [-0.11, 4.57, 18.15], [0.43, 7.25, 18.15], [-0.11, 11.47, 28.0], [-3.9, 6.49, 28.0], [0.98, 9.94, 26.03], [-4.99, 8.02, 26.03], [-0.11, 11.47, 24.06], [-3.9, 6.49, 24.06], [0.98, 9.94, 22.09], [-4.99, 8.02, 22.09], [-0.11, 11.47, 20.12], [-3.9, 6.49, 20.12], [0.98, 9.94, 18.15], [-4.99, 8.02, 18.15], [-3.36, 9.17, 28.0], [-0.65, 8.79, 28.0], [-2.28, 7.64, 26.03], [-1.73, 10.32, 26.03], [-3.36, 9.17, 24.06], [-0.65, 8.79, 24.06], [-2.28, 7.64, 22.09], [-1.73, 10.32, 22.09], [-3.36, 9.17, 20.12], [-0.65, 8.79, 20.12], [-2.28, 7.64, 18.15], [-1.73, 10.32, 18.15]], "relaxed_positions_A": [[3.25, 9.2, 6.56], [-1.63, 6.9, 6.73], [-3.26, 6.9, 8.92], [-1.63, 4.6, 8.92], [-3.25, 4.6, 11.21], [-1.63, 6.9, 11.21], [-3.25, 6.89, 13.61], [-1.66, 4.59, 13.57], [3.08, 9.16, 15.83], [-1.61, 6.6, 15.96], [-3.25, 9.2, 6.56], [-1.63, 11.5, 6.73], [3.25, 2.3, 8.92], [-1.63, 9.2, 8.92], [-3.25, 9.2, 11.21], [-1.63, 11.5, 11.21], [-3.24, 11.51, 13.55], [-1.69, 9.22, 13.61], [-3.3, 9.17, 16.02], [-1.56, 11.61, 15.78], [6.51, 4.6, 6.56], [1.63, 2.3, 6.73], [-0.0, 2.3, 8.92], [-4.88, 9.2, 8.92], [0.0, 0.0, 11.21], [1.63, 2.3, 11.21], [0.04, 2.29, 13.52], [-4.84, 9.19, 13.64], [0.16, 0.19, 16.0], [1.73, 2.49, 15.84], [-0.0, 4.6, 6.56], [1.63, 6.9, 6.73], [-0.0, 6.9, 8.92], [1.62, 4.6, 8.92], [0.0, 4.6, 11.21], [1.63, 6.9, 11.21], [-0.05, 6.91, 13.51], [1.71, 4.61, 13.51], [0.12, 4.59, 15.66], [1.61, 6.86, 15.72], [-0.0, 9.2, 6.56], [1.63, 11.5, 6.73], [-0.0, 11.5, 8.92], [1.62, 9.2, 8.92], [0.0, 9.2, 11.21], [-4.88, 6.9, 11.21], [-0.01, 11.51, 13.5], [1.51, 9.23, 13.61], [-0.27, 9.02, 15.96], [1.48, 11.38, 15.79], [3.25, 4.6, 6.56], [4.88, 6.9, 6.73], [3.25, 6.9, 8.92], [4.88, 4.6, 8.92], [3.25, 4.6, 11.21], [-1.63, 2.3, 11.21], [3.26, 6.92, 13.49], [4.97, 4.58, 13.61], [3.41, 4.73, 15.84], [-1.63, 2.47, 15.74], [4.21, 5.34, 28.04], [0.41, 0.35, 28.04], [5.29, 3.8, 26.07], [-0.67, 1.89, 26.07], [4.21, 5.34, 24.1], [0.41, 0.35, 24.1], [5.28, 3.8, 22.12], [-0.69, 1.87, 22.15], [4.19, 5.33, 20.14], [0.4, 0.34, 20.14], [5.21, 3.74, 18.19], [-0.64, 1.83, 18.19], [0.95, 3.04, 28.04], [3.66, 2.65, 28.04], [2.04, 1.5, 26.07], [2.58, 4.19, 26.07], [0.95, 3.04, 24.1], [3.66, 2.65, 24.1], [2.04, 1.5, 22.15], [2.58, 4.19, 22.13], [0.93, 3.01, 20.21], [3.66, 2.64, 20.14], [2.07, 1.5, 18.24], [2.5, 4.18, 18.22], [2.04, 8.4, 28.04], [-1.76, 3.42, 28.04], [3.12, 6.87, 26.07], [-2.84, 4.95, 26.07], [2.04, 8.4, 24.1], [-1.76, 3.42, 24.1], [3.12, 6.87, 22.13], [-2.84, 4.95, 22.13], [2.04, 8.39, 20.14], [-1.77, 3.39, 20.16], [3.14, 6.88, 18.07], [-2.79, 4.98, 18.29], [-1.22, 6.1, 28.04], [1.5, 5.72, 28.04], [-0.13, 4.57, 26.07], [0.41, 7.25, 26.07], [-1.22, 6.1, 24.1], [1.5, 5.72, 24.1], [-0.13, 4.57, 22.14], [0.43, 7.27, 22.15], [-1.19, 6.14, 20.22], [1.5, 5.74, 20.13], [-0.17, 4.56, 18.34], [0.37, 7.29, 18.16], [-0.13, 11.47, 28.04], [-3.93, 6.49, 28.04], [0.95, 9.94, 26.07], [-5.01, 8.02, 26.07], [-0.13, 11.47, 24.1], [-3.93, 6.49, 24.1], [0.96, 9.94, 22.13], [-5.02, 8.02, 22.14], [-0.13, 11.47, 20.16], [-3.92, 6.51, 20.17], [1.06, 10.01, 18.2], [-5.0, 8.11, 18.18], [-3.38, 9.17, 28.04], [-0.67, 8.79, 28.04], [-2.3, 7.64, 26.07], [-1.76, 10.32, 26.07], [-3.38, 9.17, 24.1], [-0.67, 8.79, 24.1], [-2.3, 7.64, 22.15], [-1.75, 10.33, 22.14], [-3.38, 9.18, 20.2], [-0.66, 8.79, 20.13], [-2.33, 7.64, 18.25], [-1.74, 10.23, 18.16]], "largest_force_eV_per_A": 0.072}, "run_times": ["structure search with the learned potential PET-MAD and D3 (132 atoms): 159 s on 16 vCPUs (AMD EPYC).", "r²SCAN+rVV10 relaxation of a slab in our DFT code, 3 runs (60 to 132 atoms): 47 to 1,211 s each on 16 vCPUs (AMD EPYC, Intel Xeon).", "r²SCAN+rVV10 single point of a slab in our DFT code (132 atoms): 331 s on 60 vCPUs (Intel Xeon).", "r²SCAN+rVV10 single point of a slab in our DFT code, 2 runs (60 to 72 atoms): 54 to 329 s each on 16 vCPUs (Intel Xeon)."]}